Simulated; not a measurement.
{"formula": "LiBS2O8", "space_group": "Pc", "property": "surface energy and band edges", "of": {"face": "(0 0 1)", "terminations": ["half a plane of O, with half a plane of O at 0.88 Å and S at 1.51 Å beneath it as cut", "half a plane of O, with O at 0.45 Å, half a plane of O at 0.77 Å and S at 1.19 Å beneath it as cut"]}, "method": {"name": "r²SCAN on a slab, with HSE06 for the band edges that are marked so", "program": "dft", "known_error": "In our tests on ten faces, ionisation energies were on average 0.4 eV off in HSE06 and 0.8 in r²SCAN, and up to 1.1 and 1.7 too low (MgO), and seven faces' affinities 0.3 and 0.4 eV off on average, and up to 0.9 and 1.2; the surface energy is untested."}, "notes": ["The band edges are the crystal's own, and leave out the face's states in the gap, which either side may hold.", "The cut isn't flat, but goes round some atoms.", "The slab's two sides differ, so its energy and stress are their means, and any pair of numbers is in the order of the terminations.", "The slab is bare and stoichiometric. A learned potential (PET-OMat) chose its cut and starting positions, from which r²SCAN relaxed it, with its middle held. A reconstruction may have been missed.", "The remaining notes are on the crystal's structure and ground state.", "The gap in r²SCAN is typically 20 to 30% too narrow, by our tests."], "caution": "Some of these results are doubtful; see the notes after them.", "values": {"mean_surface_energy_J_per_m2": 0.46, "ionisation_energy_eV": [9.88, 9.97], "electron_affinity_eV": [2.58, 2.67], "ionisation_energy_hse06_eV": [10.82, 10.9], "electron_affinity_hse06_eV": [2.29, 2.37], "filled_surface_states_above_valence_top_eV": 2.07, "empty_surface_states_below_conduction_bottom_eV": 0.4, "mean_tensile_surface_stress_averaged_over_directions_N_per_m": -0.4, "outer_atoms_move_out_from_slab_middle_A": [{"O": -0.02}, {"O": 0.19}]}, "structure": {"cell": {"a": 7.663, "b": 9.401, "c": 8.484, "beta": 92.72}, "sites": [["Li", "2a", 0, 0.1244, 0], ["Li", "2a", 0.4849, 0.3319, 0.8343], ["B", "2a", 0.4963, 0.1469, 0.3625], ["B", "2a", 0.9812, 0.3981, 0.4844], ["S", "2a", 0.3356, 0.3768, 0.4791], ["S", "2a", 0.4091, 0.0576, 0.0633], ["S", "2a", 0.8484, 0.1612, 0.345], ["S", "2a", 0.8825, 0.3887, 0.787], ["O", "2a", 0.1537, 0.4283, 0.4249], ["O", "2a", 0.2267, 0.0334, 0.0269], ["O", "2a", 0.337, 0.3234, 0.6378], ["O", "2a", 0.3569, 0.2535, 0.3618], ["O", "2a", 0.447, 0.0417, 0.241], ["O", "2a", 0.4553, 0.4888, 0.4472], ["O", "2a", 0.4813, 0.1877, 0.0062], ["O", "2a", 0.5162, 0.0706, 0.5121], ["O", "2a", 0.6611, 0.2197, 0.3347], ["O", "2a", 0.7122, 0.3375, 0.738], ["O", "2a", 0.8501, 0.0149, 0.3923], ["O", "2a", 0.8539, 0.4764, 0.3837], ["O", "2a", 0.9271, 0.1965, 0.2002], ["O", "2a", 0.9371, 0.2459, 0.4815], ["O", "2a", 0.9779, 0.4489, 0.647], ["O", "2a", 0.9967, 0.2917, 0.8718]], "relaxed_in": "r²SCAN", "starting_structure": "a calculated one from the Materials Project", "slab": {"atoms": 144, "thickness_A": 25.4, "surface_cell": {"a": 7.66, "b": 9.4, "gamma": 90.0}}}, "ground_state": {"method": "r²SCAN", "program": "dft", "energy_above_hull_meV_per_atom": 0, "magnetic_order": "none"}, "notes_on_the_results": {"notes": ["The face's states suggest that broken B–O bonds are left dangling, and a face that rebonds can have a far lower energy and other band edges.", "The gap is wider than any in our tests, so the band edges may be off by more than in those.", "The cut breaks 2.8 B–O (1.46 Å) and 2.8 Li–O (1.94 to 1.97 Å) bonds per nm², for the two new faces together."]}, "run_times": {"this_property": ["The learned potential PET-OMat, first guess at the structure, which DFT may not use (48 atoms): 26 s on 4 vCPUs (AMD EPYC).", "The learned potential PET-OMat, screening and relaxations of candidate slabs, 6 runs: from 15 s (at most 128 atoms) to 14 min (at most 200 atoms, 7 faces) on 16 vCPUs (AMD EPYC), summing to 43 min.", "r²SCAN single point, 21 runs: from 13 s (48 atoms, 3×3×3 k-mesh) to 14 min (240 atoms, 24 k-points, cell with vacuum) on 16 vCPUs, summing to 46 min.", "r²SCAN relaxation in a fixed cell, 6 runs (cell with vacuum): from 53 s (96 atoms, 6 k-points, 9 steps) to 5.8 min (240 atoms, 3 k-points, 15 steps) on 16 vCPUs (AMD EPYC), summing to 15 min.", "r²SCAN single point with band energies, 4 runs: from 19 s (48 atoms, 16 k-points, bands at 1 k-point) to 5.8 min (240 atoms, 6 k-points, bands at 11 k-points, cell with vacuum) on 16 vCPUs (AMD EPYC), summing to 12 min.", "r²SCAN single point with band energies (48 atoms, 12 k-points, bands at 1 k-point): 32 s on 4 vCPUs (AMD EPYC).", "HSE06 single point with band energies (48 atoms, 12 k-points, bands at 1 k-point): 55 s on 16 vCPUs (Intel Xeon).", "HSE06 single point, 3 runs (cell with vacuum): from 57 s (96 atoms, 4 k-points) to 3.0 min (144 atoms, 2 k-points) on 16 vCPUs (AMD EPYC), summing to 5.8 min.", "Together these used 33 vCPU-hours.", "These runs were for 4 cuts of its faces together."]}}